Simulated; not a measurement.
{"formula": "Hf3CuZn3", "space_group": "Imm2", "property": "orbital make-up of the electronic states", "method": {"name": "r²SCAN, with Löwdin's projections of the states", "program": "our DFT code", "known_error": "In our tests on 61 crystals, our DFT code and VASP agreed within 0.05 eV on a centre and 1 point on a share nine times in ten, but another choice of orbitals often changes a share by 10 to 60% of itself, and typically moves a centre by 0.1 eV, or by 0.3 for an early metal's d and 0.7 for a metal's p."}, "notes": ["Our DFT code projects the states on free atoms' orbitals, made orthogonal by Löwdin's method, and our own script averages over energy, so counts and shares are approximate.", "A shell's centre is the mean energy of the middle 80% of its filled states, over all its element's atoms, and its marks are the means around their 10% and 90% points. Its count includes its share of the bonds, so a formally empty shell has one too.", "In our tests against measurement (in arXiv:1505.05245 and arXiv:2007.11150), r²SCAN put the d states of Zn and Cd 1.6 to 3.2 eV too high.", "Energies are from the Fermi level, and states are counted down to −12 eV, or −17 for Hf 5d and Zn 3d. A shell may have gaps between its marks, so its centre is a mean and needn't be a level. Weight in a distant band can pull a mark far out, and the centre too.", "Densities of states are of both spins, and are converged to about 5%, except beside narrow peaks and in dips. Those at the Fermi level are averaged over about 0.1 eV, so beside a steep edge they take in its tail.", "The rest of the states lies in shells that aren't named, such as most elements' outer s, or in no orbital, as between the atoms. Most metals' empty p shells aren't projected on, so their neighbours' counts and shares take in part of that weight.", "These states are calculated without spin–orbit coupling, which would split Hf 5d."], "caution": "The crystal's structure or ground state is in some doubt; see the notes after the results.", "structure": {"cell": {"a": 3.215, "b": 4.141, "c": 18.057}, "sites": [["Hf", "2a", 0, 0, 0], ["Hf", "2a", 0, 0, 0.3995], ["Hf", "2b", 0, 0.5, 0.1938], ["Cu", "2b", 0, 0.5, 0.6306], ["Zn", "2a", 0, 0, 0.5574], ["Zn", "2a", 0, 0, 0.8384], ["Zn", "2b", 0, 0.5, 0.7639]], "relaxed_in": "r²SCAN", "starting_structure": "a calculated one from the Alexandria database"}, "values": {"filled_shells": {"Hf 5d": {"electrons_per_atom": 3.4, "centre_eV": -1.82, "lower_mark_eV": -5.3, "upper_mark_eV": -0.2}, "Cu 3d": {"electrons_per_atom": 9.7, "centre_eV": -3.42, "lower_mark_eV": -4.1, "upper_mark_eV": -2.6}, "Zn 3d": {"electrons_per_atom": 9.9, "centre_eV": -7.29, "lower_mark_eV": -7.7, "upper_mark_eV": -6.9}}, "states_at_the_fermi_level_per_eV_per_atom": 0.78, "mean_states_per_eV_per_atom_in_ranges_from_the_fermi_level": {"−1.5 to 0 eV": 0.75, "−0.3 to 0 eV": 0.94, "0 to 0.3 eV": 0.72, "0 to 1.5 eV": 0.53}, "shares_at_the_fermi_level_percent": {"Hf 5d": 74, "Cu 3d": 3, "Zn 3d": 1, "the rest": 22}, "states_at_the_fermi_level_per_eV_per_atom_of_its_element": {"Hf 5d": 1.33, "Cu 3d": 0.18, "Zn 3d": 0.025}}, "ground_state": {"method": "r²SCAN", "program": "our DFT code", "energy_above_hull_meV_per_atom": 55, "magnetic_order": "ferromagnetic", "kind_of_order_is_decided_in_this_method": false}, "notes_on_the_results": {"notes": ["Within 1.5 eV of the Fermi level the density of states, per eV and atom and averaged over about 0.1 eV, is highest (1.01) at −0.25 eV. It stays above half of that from −1.68 to +0.68 eV, which reaches beyond those 1.5 eV. Within 1.5 eV of the Fermi level it is lowest (0.28) at the upper end of that range.", "The remaining notes are on the crystal's structure and ground state.", "The magnetic order is undecided, since a rougher run with opposed spins, which are slight within the atomic spheres, ended near or below parallel spins and wasn't followed up. DFT often gives a metal weak moments that the real one lacks, so this one's may not be real."]}, "run_times": {"this_property": ["Our DFT code, r²SCAN single point with density of states (7 atoms, 11×11×11 k-mesh, 21×21×21 k-mesh for the density of states, spin-polarised): 4.9 min on 16 vCPUs (AMD EPYC)."]}}